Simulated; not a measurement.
{"formula": "Sc2Ni3IrSn4", "space_group": "P-4m2", "property": "Mössbauer parameters", "of": {"nucleus": "193Ir"}, "method": {"name": "r²SCAN", "program": "dft", "known_error": "These runs use the DFT code's usual PAW data, as the ground state did."}, "notes": ["The hyperfine field rests on the calculated magnetic order, leaves out its orbital and dipolar parts, which can be as large, and isn't given as a value. It has hardly been tested at this nucleus, and may be several times off.", "Spin–orbit coupling is left out, which can move the gradients at and beside Ir and Sn. In our tests it moved some heavy elements' by next to nothing, and Bi's in Bi₂Se₃ by over half.", "The gradients are those of the magnetic state, whose order, uneven filling of the orbitals or slight distortion can give a site a gradient or an asymmetry that the structure's symmetry forbids.", "The remaining notes are on the crystal's structure and ground state.", "r²SCAN puts grey tin, the reference for Sn, about 0.1 eV per atom too far below white tin, the metal (against the real difference in Mehl et al., arXiv:2010.07168). So a metal's formation energy can be about 0.1 eV too high for each Sn atom, as our fit to measured intermetallics also finds, with a wide scatter. That changes its energy above the hull only where elemental Sn is a competing phase."], "caution": "The crystal's structure or ground state is in some doubt; see the notes after the results.", "values": {"sites": {"Ir": {"isomer_shift_mm_per_s": -0.34, "quadrupole_splitting_mm_per_s": -0.97, "Vzz_1e21_V_per_m2": -6.31, "asymmetry": 0, "Vzz_axis": "along c", "contact_hyperfine_field_T": null}}}, "structure": {"cell": {"a": 4.21, "c": 10.549}, "sites": [["Sc", "2g", 0, 0.5, 0.2342], ["Ni", "1a", 0, 0, 0], ["Ni", "2g", 0, 0.5, 0.6316], ["Ir", "1b", 0.5, 0.5, 0], ["Sn", "1c", 0.5, 0.5, 0.5], ["Sn", "1d", 0, 0, 0.5], ["Sn", "2g", 0, 0.5, 0.8585]], "relaxed_in": "r²SCAN", "starting_structure": "a guess, made by putting other elements into a known structure and scaling its cell"}, "ground_state": {"method": "r²SCAN", "program": "dft", "energy_above_hull_meV_per_atom": 221, "magnetic_order": "ferromagnetic", "kind_of_order_is_decided_in_this_method": false}, "notes_on_the_results": {"notes": ["The parameters are for atoms at rest. Velocities are for the γ ray of 73 keV. The splitting has the sign of eQVzz, for the ground level's tabulated quadrupole moment Q of +751 mb (Stone, IAEA, INDC(NDS)-0833, 2021).", "At Ir the calculation gives a contact hyperfine field of +27.1 T, counted as positive along the crystal's net spin moment.", "By Löwdin's projections in the DFT code, Ir's d orbitals hold 8.24 electrons, and dxy + dx²−y² − (dxz + dyz)/2 − dz² is −0.06, with z along the axis of Vzz. These counts move charge from anions to cations, so they compare only between sites with like neighbours, and to about 0.03 electron. A positive imbalance makes Vzz more positive, but uneven p orbitals, which aren't counted, often outweigh it.", "The isomer shift is against Ir metal, from the density at the nucleus by a straight line that is fitted to the measured shifts of 7 sites. So few sites make the known error itself unsure, and five of them are complex ions, which we calculated in salts of our own choice.", "The remaining notes are on the crystal's structure and ground state.", "The magnetic order is undecided, since the lowest states are too close to rank with confidence. DFT often gives a metal weak moments that the real one lacks, so this one's may not be real."]}, "run_times": {"this_property": ["r²SCAN single point with electric field gradients (10 atoms, 2,250 k-points, spin-polarised): 2.2 min on 16 vCPUs (Intel Xeon).", "r²SCAN single point with electric field gradients on a coarser k-mesh as a check (10 atoms, 968 k-points, spin-polarised): 5.6 min on 4 vCPUs (Intel Xeon).", "r²SCAN single point (10 atoms, 576 k-points, spin-polarised): 55 s on 16 vCPUs (AMD EPYC).", "Together these used 73 vCPU-minutes."]}}